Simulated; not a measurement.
{"formula": "CaMnSb2", "space_group": "P4/nmm", "property": "magnetic ground state among collinear orders", "method": {"name": "r²SCAN+rVV10", "program": "dft", "known_error": "On metals of V to Ni other than oxides and halides in our tests, it told rightly whether a magnet has a net moment or is an antiferromagnet in 82 of 96, made strong magnets' net moments 14% too large on average, and gave moments to 13 of 22 that have no magnetic order. Its competing phases and elements may have used one too. Put on one zero, their energies agreed within 0.13 meV per atom in nine of ten, but about one magnetic run in fifty ended in another state."}, "notes": ["The moments are spins alone, and a site's is that within a sphere whose radius is about 0.4 of its atom's shortest bond.", "A label such as Sb1 counts that element's sites, in the structure's order.", "The values with spin–orbit coupling rest on a further run, with no atom moved and the spins started along c. All the others leave it out.", "r²SCAN+rVV10 can give a metal moments that are too large, or that the real one lacks, and can choose the wrong order."], "caution": "Some of these results are doubtful; see the notes after them.", "values": {"magnetic_order": "antiferromagnetic", "kind_of_order_is_decided_in_this_method": true, "net_moment_μB_per_formula_unit": 0.0, "site_moments_μB": {"Mn": [4.08, -4.08], "Sb1": [0.03, -0.03]}, "with_spin_orbit": {"sizes_of_spin_moments_μB": {"Mn": 4.08}}, "without_it_on_the_same_k_points": {"sizes_of_spin_moments_μB": {"Mn": 4.08}}, "list_of_orders": [{"order": "the ground state's order (spins opposed in all of the Mn–Mn pairs at 3.06 Å, none at 4.33 Å and none at 11.04 Å)", "energy_meV_per_magnetic_atom": -308}, {"order": "spins opposed in all of the Mn–Mn pairs at 3.06 Å, none at 4.33 Å and all at 11.04 Å", "energy_meV_per_magnetic_atom": -306}, {"order": "spins opposed in half of the Mn–Mn pairs at 3.06 Å, all at 4.33 Å and all at 11.04 Å", "energy_meV_per_magnetic_atom": -238}, {"order": "spins opposed in half of the Mn–Mn pairs at 3.06 Å, all at 4.33 Å and none at 11.04 Å", "energy_meV_per_magnetic_atom": -237}, {"order": "parallel spins", "energy_meV_per_magnetic_atom": 0}]}, "structure": {"origin_choice": 2, "cell": {"a": 4.317, "c": 10.989}, "sites": [["Ca", "2c", 0.25, 0.25, 0.2741], ["Mn", "2a", 0.75, 0.25, 0], ["Sb", "2b", 0.75, 0.25, 0.5], ["Sb", "2c", 0.25, 0.25, 0.8457]], "relaxed_in": "r²SCAN+rVV10", "starting_structure": "a calculated one from the Materials Project"}, "ground_state": {"method": "r²SCAN+rVV10", "program": "dft", "energy_above_hull_meV_per_atom": 0}, "notes_on_the_results": {"notes": ["By their coarse meshes of k-points, the list's energies can be several meV off.", "Spins are opposed in all of the Mn–Mn pairs at 3.05 Å and in none at 4.32 Å. The spins form alternating (100) layers, 2.2 Å apart.", "This is the lowest state found from eight collinear starts. The list's distances and energies, per Mn, are from rougher runs with fewer k-points, on the structure relaxed from parallel spins. With the two compared states relaxed and with the full k-points, this state lies 318 meV per Mn below parallel spins. The list leaves out further states, from −188 up."]}}